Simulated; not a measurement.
{"formula": "CaZrAs", "space_group": "P4/nmm", "property": "optical response and colour of a metal", "method": {"name": "r²SCAN", "program": "dft", "known_error": "In our tests on 21 metals, its reflectance near 633 nm missed the measured one by 4 percentage points in the median, but by 19 to 28 in copper, TiN and AuAl₂, and in an earlier test by 38 in VN."}, "notes": ["The spectrum is that of independent particles, without local fields or spin–orbit coupling. The free electrons' damping isn't calculated, but taken as 0.1 eV. The transitions between bands are smeared by 0.1 eV, and their lifetimes, which would smooth peaks and dips, are left out.", "A reflectance is a flat surface's at normal incidence, and the colour is that of its mirror reflection in daylight. They and ε are means over polarisations. The film is free-standing and has that mean ε, and the sunlight is AM1.5G. The sphere is far smaller than the wavelength, and a value for a range is a mean over photon energy. The dip is the lowest clear local minimum from 390 to 750 nm, and its place is only rough.", "The lowest plasmon is taken as the first energy at which ε₁ rises through zero with an ε₂ under 2, or under 5 if that zero is sharp. The strongest peak of energy loss can lie far higher. Over 8 eV ε₁ often grazes zero, so the plasmon can be many eV wide, and another zero could have counted. Its energy hasn't been tested against measurement."], "structure": {"origin_choice": 2, "cell": {"a": 4.2, "c": 7.944}, "sites": [["Ca", "2c", 0.25, 0.25, 0.3492], ["Zr", "2a", 0.75, 0.25, 0], ["As", "2c", 0.25, 0.25, 0.7442]], "relaxed_in": "r²SCAN", "starting_structure": "a calculated one from the Alexandria database"}, "values": {"unscreened_plasma_energy_of_free_electrons_eV": 2.91, "least_unscreened_plasma_energy_over_polarisations_eV": 0.59, "polarisation_of_plasmon_and_onset": "across c", "lowest_plasmon_eV": 15.95, "interband_onset_eV": 0.57, "reflectance_percent": {"450 nm": 33, "550 nm": 30, "633 nm": 43, "650 nm": 43}, "permittivity_at_633_nm": {"ε1": 2.6, "ε2": 12}, "dip_in_reflectance": {"wavelength_nm": 550, "reflectance_percent": 30}, "interband_ε2": {"0.5 eV": 0.35, "0.75 eV": 4.9, "1 eV": 11, "1.25 eV": 11, "1.5 eV": 15, "2 eV": 11, "3 eV": 11, "5 eV": 7.0}, "colour_CIELAB": {"L*": 64, "a*": 8, "b*": -1, "C*": 8}, "sunlight_absorbed_by_an_opaque_piece_percent": 59, "daylight_through_a_10_nm_film_percent": 46, "width_of_hyperbolic_range_eV": 0.32, "absorption_of_a_small_sphere_in_water_um2_per_um3": {"400 to 700 nm": 13, "700 to 1350 nm": 5.3}, "mean_interband_ε2_from_800_to_2500_nm": 9.2}, "ground_state": {"method": "r²SCAN", "program": "dft", "energy_above_hull_meV_per_atom": 67, "magnetic_order": "none"}, "notes_on_the_results": {"notes": ["The free electrons' plasma energy is 2.91 eV (3.5 across c and 0.6 along c). The plasmon is given for light polarised across c, where the crystal conducts best. That polarisation's ε₁ first rises through zero at 0.69 eV, but with an ε₂ of 7.8 that is too damped to count as a plasmon. The lowest zero that is sharp, or has little loss, is the plasmon at 15.95 eV.", "Up to 8 eV, the mean ε₂ of the transitions between bands has local peaks of 15 at 1.5 eV, 14 at 3.6 eV and 8.2 at 5.9 eV. For light polarised across c, the ε₂ of the transitions between bands first reaches 1 at 0.57 eV. A clear window, in which it stays under 1 just above the plasmon, is looked for only where the plasmon lies under 5 eV.", "At 633 nm, depending on the polarisation, it reflects 45% across c and 38% along c, a contrast of 7 points.", "Between 0.5 and 5 eV, a small sphere of it in water absorbs with its most prominent peak at 2.08 eV, where its cross-section for each volume is 17 μm² per μm³ and ε is 2.1 + 9.7i for the polarisation that absorbs most. By 5 eV that cross-section has risen further, to 64. The sphere's plasmon needs ε₁ near −3.5 and a small ε₂.", "From 0.3 eV, the lowest energy that is looked at, to 0.62 eV the crystal is hyperbolic: ε₁ is negative for one polarisation and positive for another, and in both larger in size than ε₂. The loss matters least at 0.42 eV, where ε is −46 + 16i across c and 14 + 0.63i along c. Its upper end is set by the negative ε₁, and just beyond it ε is −6.2 + 7.1i across c."]}, "run_times": {"this_property": ["r²SCAN single point with independent-particle optics (6 atoms, 400 k-points, 100-point k-mesh for the optics, 98 bands, k·p interpolation between the k-points): 35 s on 4 vCPUs (AMD EPYC)."]}}